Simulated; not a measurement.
{"formula": "Ca3GaSb3", "space_group": "Pnma", "property": "electric field gradients and quadrupole couplings", "method": {"name": "r²SCAN+rVV10", "program": "dft", "known_error": "In our tests on 74 crystals, 83 quadrupole couplings of various elements lay typically 10% from the measured ones, and within 25% four times in five, though small ones can be far off."}, "notes": ["The gradients are for atoms at rest. Vzz is the tensor's principal value of largest size. A coupling is the size of eQVzz/h, for the isotope's tabulated quadrupole moment Q (Stone, IAEA, INDC(NDS)-0833, 2021). A site's number counts its element's sites in the structure's order.", "Spin–orbit coupling is left out, which can move the gradients at and beside Sb. In our tests it moved some heavy elements' by next to nothing, and Bi's in Bi₂Se₃ by over half.", "The remaining notes are on the crystal's structure and ground state.", "The ground state's band edges weren't searched for again with spin–orbit coupling, so its gap with that may be too wide. The ground state's two gaps alone don't show whether spin–orbit coupling has inverted the bands."], "caution": "Some of these results are doubtful; see the notes after them.", "values": {"sites": {"Ca1": {"Vzz_1e21_V_per_m2": 1.56, "asymmetry": 0.6, "isotope": "43Ca", "quadrupole_coupling_size_MHz": 1.54, "highest_NQR_line_MHz": 0.317}, "Ca2": {"Vzz_1e21_V_per_m2": 2.33, "asymmetry": 0.26, "isotope": "43Ca", "quadrupole_coupling_size_MHz": 2.3, "highest_NQR_line_MHz": 0.489}, "Ca3": {"Vzz_1e21_V_per_m2": 0.61, "asymmetry": 0.45, "isotope": "43Ca", "quadrupole_coupling_size_MHz": 0.604, "highest_NQR_line_MHz": 0.127}, "Ga": {"Vzz_1e21_V_per_m2": -0.9, "asymmetry": 0.81, "isotope": "69Ga", "quadrupole_coupling_size_MHz": 3.74, "highest_NQR_line_MHz": 2.06}, "Sb1": {"Vzz_1e21_V_per_m2": -24.5, "asymmetry": 0.64, "Vzz_axis": "at 87° to its shortest bond (to Ga)", "isotope": "121Sb", "quadrupole_coupling_size_MHz": 321, "highest_NQR_line_MHz": 90.1}, "Sb2": {"Vzz_1e21_V_per_m2": 30.0, "asymmetry": 0.29, "Vzz_axis": "towards a neighbouring Ga", "isotope": "121Sb", "quadrupole_coupling_size_MHz": 394, "highest_NQR_line_MHz": 116}, "Sb3": {"Vzz_1e21_V_per_m2": 27.6, "asymmetry": 0.06, "Vzz_axis": "towards a neighbouring Ga", "isotope": "121Sb", "quadrupole_coupling_size_MHz": 362, "highest_NQR_line_MHz": 109}}}, "structure": {"cell": {"a": 12.807, "b": 4.47, "c": 14.249}, "sites": [["Ca", "4c", 0.0574, 0.25, 0.1121], ["Ca", "4c", 0.2738, 0.25, 0.2763], ["Ca", "4c", 0.3511, 0.25, 0.9942], ["Ga", "4c", 0.0699, 0.25, 0.7038], ["Sb", "4c", 0.0401, 0.25, 0.3492], ["Sb", "4c", 0.1161, 0.25, 0.8913], ["Sb", "4c", 0.2574, 0.25, 0.616]], "relaxed_in": "r²SCAN+rVV10", "starting_structure": "a guess, made by putting other elements into another crystal's structure, and relaxing or resizing it with learned potentials"}, "ground_state": {"method": "r²SCAN+rVV10", "program": "dft", "energy_above_hull_meV_per_atom": 2, "magnetic_order": "none"}, "notes_on_the_results": {"notes": ["By Löwdin's projections, Sb1's p orbital along the axis of Vzz holds 1.51 electrons, and the two across it 1.20 each on average; Sb2's p orbital along the axis of Vzz holds 1.11 electrons, and the two across it 1.47 each on average; Sb3's p orbital along the axis of Vzz holds 1.11 electrons, and the two across it 1.46 each on average. These counts move charge from anions to cations, so they compare only between sites with like neighbours, and to about 0.03 electron. In our tests such counts followed large changes of a gradient, but not always those of about 10%.", "At Ca1, Ca2, Ca3 and Ga, a coarser mesh of k-points may change the gradient by up to a quarter, or by 0.04 × 10²¹ V/m² where it is small.", "Where the asymmetry is near 1, Vzz's sign and axis say little.", "The remaining notes are on the crystal's structure and ground state.", "The ground state's bands, in r²SCAN+rVV10, touch or overlap only slightly, and that functional can close a real gap."]}, "run_times": {"this_property": ["r²SCAN+rVV10 single point with electric field gradients, 2 runs (28 atoms): 34 s (84 k-points) and 37 s (144 k-points) on 16 vCPUs (AMD EPYC).", "r²SCAN+rVV10 single point (28 atoms, 126 k-points): 63 s on 16 vCPUs (AMD EPYC).", "Together these used 36 vCPU-minutes."]}}